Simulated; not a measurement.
{"formula": "Pb2NdAl3O8", "space_group": "Pn-3m", "property": "large polarons", "method": {"name": "r²SCAN, by Fröhlich's model and Feynman's solution of it, from the band masses, the Born charges and the vibrations at Γ", "program": "our DFT code", "known_error": "In our tests on six simple semiconductors and halides, the electrons' coupling lay within 20% of the value that follows from measurements in five (listed by Devreese, arXiv:cond-mat/0004497) and was half of it in CuCl (whose measured phonon we took from memory), and holes, edges of d or f bands and compounds of Pb, Bi or Po weren't tested; none of those tests used our PAW files with 4f in the core."}, "notes": ["Spin–orbit coupling is left out. Where an edge is made of the levels of Pb, other than s levels, it can change that carrier's mass severalfold, and the other values change with the mass.", "With 4f held in the core, the band edges are those of the other electrons, and the real crystal may have a 4f level between them.", "Masses are in electron masses, at the polar phonons' energy from each band edge, and α is the Fröhlich coupling. The model leaves out short-range forces, which can trap a carrier whatever its α.", "The remaining notes are on the crystal's structure and ground state.", "Nd is calculated as trivalent, with its 4f electrons held in the core, so their moment and levels are left out. Its PAW file is pslibrary's, regenerated with an added f projector that was set by agreement with VASP.", "The gap in r²SCAN is usually too narrow, but the 4f levels that are left out, above all Pr's and Tb's, can really lie inside a wide gap, and make the real one narrower still."], "caution": "Some of these results are doubtful; see the notes after them.", "structure": {"origin_choice": 2, "cell": {"a": 9.546}, "sites": [["Pb", "8e", 0.3827, 0.3827, 0.3827], ["Nd", "4b", 0, 0, 0], ["Al", "12f", 0.5, 0.25, 0.75], ["O", "8e", 0.1418, 0.1418, 0.1418], ["O", "24k", 0.0938, 0.0938, 0.7635]], "relaxed_in": "r²SCAN", "starting_structure": "a measured one from the Crystallography Open Database"}, "values": {"electron_frohlich_coupling": 3.5, "electron_polaron_binding_meV": 159, "electron_polaron_mass_m_e": null, "hole_frohlich_coupling": 6.36, "hole_polaron_binding_meV": null, "hole_polaron_mass_m_e": null, "mean_longitudinal_polar_phonon_meV": 43}, "ground_state": {"method": "r²SCAN", "program": "our DFT code", "energy_above_hull_meV_per_atom": 16, "magnetic_order_without_4f_moments": "none"}, "notes_on_the_results": {"notes": ["ε∞ is 3.63 and ε₀ is 13.8, and 1/ε∞ − 1/ε₀, as a mean over directions, is 0.203. The longitudinal polar modes that screen most lie between 9 and 116 meV. One mean stands for them only roughly.", "Electrons, at R: the conductivity mass is 0.80, and α uses ⟨√m⟩² = 0.80, over 3 bands. Summed over the polar modes, α is 3.50, and with a mean phonon of 43 meV the length √(ħ/2mω) is 10.5 Å. The polaron is bound by 159 meV, and its mass is 1.8. The bands' mixing, which is left out, would make the polaron heavier. The band is no ellipsoid, and by a rough estimate its warping could change the polaron's mass by over a fifth. So the polaron's mass counts as no value.", "Holes, at Γ: the conductivity mass is 2.7, and α uses ⟨√m⟩² = 2.6, over 3 bands. Summed over the polar modes, α is 6.36, and with a mean phonon of 43 meV the length √(ħ/2mω) is 5.8 Å. The polaron is bound by 311 meV, and its mass is 24. The bands' mixing, which is left out, would make the polaron heavier. By direction and band, the masses run from about 0.86 to 8.6 or more, so one mass stands for them only roughly. The polaron's binding and mass count as no value, since so strongly coupled a carrier may well trap itself and hop, which a large polaron's model doesn't describe.", "Each band within 0.12 eV of an edge is calculated out to 0.4 Å⁻¹ from it, and interpolated smoothly between the calculated directions. The conductivity mass is from the carriers' mean squared speed in those bands, by Boltzmann's weights. Their kT is set to two fifths of the phonons' energy, so that a parabolic band's current would be carried at that energy.", "For the coupling and the range of masses, a band is taken as a parabola in each direction, which understates α and the polaron's mass where it flattens further out. Where it doesn't reach the phonons' energy, the parabola is fitted where it comes nearest to that, and is rough. In the coupling, a split-off band counts by its Boltzmann factor at 300 K, or is left out if it's over 0.04 eV away and flat in some direction. A polaron's mass is the conductivity mass times the factor that Feynman's whole solution gives for the ellipsoid that best fits its band."]}, "run_times": {"this_property": ["Our DFT code, r²SCAN DFPT Γ-point phonons, permittivity and Born charges with their ground state (56 atoms, 3×3×3 k-mesh): 61 min on 16 vCPUs (Intel Xeon).", "Our DFT code, r²SCAN single point with band energies, 2 runs (56 atoms, 3×3×3 k-mesh, bands at 49 k-points): 44 to 62 s each on 16 vCPUs (Intel Xeon).", "Together these used 17 vCPU-hours."]}}